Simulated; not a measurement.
{"formula": "Cs3YU2Te6", "space_group": "C2/m", "property": "refractive index and optical absorption", "method": {"name": "r²SCAN+rVV10 by independent particles, moved to HSE06's gap, without excitons, local fields, phonons or spin–orbit coupling", "program": "dft", "known_error": "In our test on PbTe, whose gap spin–orbit coupling nearly closes, this method falsely made it a solar cell of 28% efficiency."}, "notes": ["Spin–orbit coupling, which is left out, splits a partly filled f shell, and may change the gap and this spectrum markedly.", "The onsets share the error of HSE06's gap. We have no test on such magnets, and in our tests on four magnetic dioxides of actinides HSE06 missed the measured gap by 0.3 eV on average.", "Coordinates of k are in the reciprocal axes of the conventional cell.", "The remaining notes are on the crystal's structure and ground state.", "A partly filled 5f shell has several states in r²SCAN, and a calculation can end in one that is up to 0.1 eV per atom above the lowest, with another gap and another ranking of the magnetic orders.", "The ground state's moments on uranium are the spins alone, without the orbital moments that spin–orbit coupling brings. The real moments on uranium, and their order, may be quite different, or they may vanish.", "With spin–orbit coupling a gap in r²SCAN+rVV10 is usually too narrow, unless the bands are inverted, so it needn't be nearer the real one than the gap without.", "r²SCAN+rVV10 can choose the wrong magnetic order, or give one to a crystal that really has none."], "caution": "Some of these results are doubtful; see the notes after them.", "values": {"refractive_index_at_long_wavelengths": 2.51, "electronic_permittivity": 6.32, "refractive_index_at_589_nm": 2.27, "refractive_index_at_589_nm_by_polarisation": {"along b": 2.22, "along a": 2.23, "perpendicular to the ab plane": 2.36}, "birefringence_at_long_wavelengths": 0.248, "birefringence_at_589_nm": 0.134, "abbe_number": null, "onset_of_direct_absorption_at_1_per_μm_eV": 1.24, "onset_above_band_gap_eV": 0.09, "onset_of_direct_absorption_at_10_per_μm_eV": 1.6, "direct_absorption_at_589_nm_per_μm": 3.7, "efficiency_of_an_ideal_solar_cell_0.5_μm_thick_by_direct_absorption_percent": 28.7}, "structure": {"cell": {"a": 7.962, "b": 13.788, "c": 9.26, "beta": 106.66}, "sites": [["Cs", "2a", 0, 0, 0], ["Cs", "4g", 0, 0.331, 0], ["Y", "2d", 0, 0.5, 0.5], ["U", "4h", 0, 0.1664, 0.5], ["Te", "4i", 0.2393, 0, 0.6958], ["Te", "8j", 0.2279, 0.3369, 0.6945]], "relaxed_in": "r²SCAN+rVV10", "starting_structure": "a calculated one from the Alexandria database"}, "ground_state": {"method": "r²SCAN+rVV10", "program": "dft", "energy_above_hull_meV_per_atom": null, "magnetic_order": "ferromagnetic", "kind_of_order_is_decided_in_this_method": false}, "notes_on_the_results": {"notes": ["Spin–orbit coupling takes much of r²SCAN+rVV10's gap, so this spectrum, which lacks it, may be far from the real one.", "Every transition is moved up by 0.92 eV, which makes the least direct gap 1.24 eV, as in HSE06. The band gap in HSE06 is 1.15 eV, and without phonons nothing is absorbed between the two.", "The transition across r²SCAN+rVV10's least direct gap, at the zone-boundary point k = (0, 1, 0), is weak: its Kane energy 2|p|²/m is 0.23 eV, as a mean over polarisations. The first transition at that point whose mean Kane energy is 1 eV or more lies 2.02 eV higher.", "The polarisations' onsets lie close together: their spread, from where one reaches 1 per μm to where all do, is 0.04 eV.", "Up to 8 eV, the mean ε₂, smoothed by 0.1 eV, has peaks of 3.1 at 1.5 eV, 6.9 at 4.0 eV and 7.8 at 6.6 eV.", "Light of 589 nm lies above the direct gap, so the index there is the real part of a complex one, which we haven't tested and which can change fast with the wavelength. The mean index rises by 0.1986 from 656 to 486 nm, for an Abbe number of 6.4, which doesn't count, since the crystal absorbs at or near those wavelengths.", "Sunlight (AM1.5G) offers 42.2 mA/cm² above the band gap of 1.15 eV, of which a film 500 nm thick on a mirror, with no reflection at its front, absorbs 36.4 by direct transitions. With only the radiative loss of a perfect absorber with that gap, a film's efficiency would be 28.7%. That is as uncertain as the absorption near the edge.", "The shift exceeds the gap that it corrects, so the strength of the absorption near the edge is uncertain. Where that absorption is strong, the index is uncertain too, even at long wavelengths. In a magnet one shift for all transitions is crude, and those within an ion's own shell, which colour many such crystals, are missing. With uranium, spin–orbit coupling could lower the edge by anything from almost nothing to about 1.2 eV, and no value from this spectrum is corrected for that. If p, d or f levels of uranium and Te form a band edge, spin–orbit coupling mixes them, which can brighten a weak or forbidden transition, though not one that parity forbids. r²SCAN+rVV10 misplaces the f levels of uranium, so the transitions from or to them are unreliable.", "The remaining notes are on the crystal's structure and ground state.", "The magnetic order is undecided, since the lowest states are too close to rank with confidence.", "The magnetic order is in doubt, since the runs that ranked the orders may have filled the orbitals differently.", "In r²SCAN+rVV10, a gap as narrow as this crystal's is often half the real one, or less.", "A run with spin–orbit coupling can settle in several states, so it was started both afresh and from the saved density of a run without the coupling. The start from the density gives the values with the coupling, since it ended 18 meV per uranium atom below the fresh start, which had no gap, or one under 0.05 eV. These starts can't rule out a still lower state. Each run that read the density was on the DFT code, and its time includes a repeat of the run that saved it."]}, "run_times": {"this_property": ["HSE06 single point with band energies, 2 runs (12 atoms, 18 k-points, bands at 5 k-points, spin-polarised): 8.8 to 35 min each on 16 vCPUs.", "PBEsol+U single point, 2 runs (12 atoms, 8 k-points, spin-polarised): 23 to 77 s each on 4 vCPUs (Intel Xeon).", "PBEsol+U search for the lowest filling of the orbitals (12 atoms, 8 k-points, spin-polarised, light settings): 5.4 min on 4 vCPUs (Intel Xeon).", "r²SCAN+rVV10 single point with independent-particle optics, 2 runs (12 atoms, 100 k-points, spin-polarised): 6.7 min (1 k-point for the optics, 47 empty bands) and 23 min (110 empty bands, k·p interpolation between the k-points) on 16 vCPUs (AMD EPYC).", "Together these used 20 vCPU-hours."]}}